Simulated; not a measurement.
{"formula": "Ag3Cu2PuO6", "space_group": "C2/m", "property": "magnetic ground state among collinear orders", "method": {"name": "r²SCAN+U (U = 1 eV on Pu)", "program": "dft", "known_error": "Our tests don't give its error for the magnetic order of a compound of Np or Pu, and it can choose the wrong order, or give one to a crystal that really has none."}, "notes": ["The moments are spins alone, and a site's is that within a sphere whose radius is about 0.4 of its atom's shortest bond.", "A label such as O1 counts that element's sites, in the structure's order.", "The values with spin–orbit coupling rest on a further run, with no atom moved and the spins started along c. All the others leave it out. A small change in an actinide's spin doesn't show that the coupling matters little.", "r²SCAN binds monovalent Cu in oxides too weakly against divalent Cu and the metal, by about 0.1 eV for each Cu atom in our test against measurement. So it makes Cu₂O unstable against CuO and Cu, though the real one is stable.", "The moments on plutonium are the spins alone, without the orbital moment, which opposes the spin and is usually as large or larger. The real moments on plutonium, and their order, may be quite different, or they may vanish."], "caution": "Some of these results are doubtful; see the notes after them.", "structure": {"cell": {"a": 5.765, "b": 9.036, "c": 6.538, "beta": 104.55}, "sites": [["Ag", "2a", 0, 0, 0], ["Ag", "4g", 0, 0.3258, 0], ["Cu", "4h", 0, 0.1608, 0.5], ["Pu", "2d", 0, 0.5, 0.5], ["O", "4i", 0.0989, 0, 0.3361], ["O", "8j", 0.0779, 0.322, 0.3227]], "relaxed_in": "r²SCAN+U (U = 1 eV on Pu)", "starting_structure": "a calculated one from the Alexandria database"}, "values": {"magnetic_order": "antiferromagnetic", "kind_of_order_is_decided_in_this_method": true, "net_moment_μB_per_formula_unit": 0.0, "site_moments_μB": {"Cu": [0.64, -0.64], "Pu": [2.92, -2.92], "O1": [0.19, -0.19], "O2": [0.17, -0.17]}, "with_spin_orbit": {"sizes_of_spin_moments_μB": {"Cu": 0.64, "Pu": 2.69, "O": 0.15}}, "without_it_on_the_same_k_points": {"sizes_of_spin_moments_μB": {"Cu": 0.64, "Pu": 2.92, "O": 0.17}}, "list_of_orders": [{"order": "the ground state's order (spins opposed in none of the Cu–Cu pairs at 2.91 Å, all of the Cu–Pu pairs at 3.07 Å, all at 3.23 Å and all of the Cu–Cu pairs at 6.53 Å)", "energy_meV_per_magnetic_atom": -42}, {"order": "Cu opposed to Pu (spins opposed in none of the Cu–Cu pairs at 2.91 Å, all of the Cu–Pu pairs at 3.07 Å, all at 3.23 Å and none of the Cu–Cu pairs at 6.53 Å)", "energy_meV_per_magnetic_atom": -39}, {"order": "spins opposed in all of the Cu–Cu pairs at 2.91 Å, all of the Cu–Pu pairs at 3.07 Å, half at 3.23 Å and all of the Cu–Cu pairs at 6.53 Å", "energy_meV_per_magnetic_atom": -36}, {"order": "parallel spins", "energy_meV_per_magnetic_atom": 0}]}, "ground_state": {"method": "r²SCAN+U", "program": "dft", "energy_above_hull_meV_per_atom": 88}, "notes_on_the_results": {"notes": ["By their coarse meshes of k-points, the list's energies can be several meV off.", "Spins are parallel out to 2.91 Å, and opposed in all of the Cu–Pu pairs at 3.06 Å and in all at 3.23 Å.", "This is the lowest state found from 15 collinear starts. The list's distances and energies, per Cu or Pu atom, are from rougher runs with fewer k-points, on the structure relaxed from parallel spins. With the two compared states relaxed and with the full k-points, this state lies 42 meV per Cu or Pu atom below parallel spins. In rougher runs, whose k-points may differ, another magnetic order lies only 2.7 meV per Cu or Pu atom above the one that is given, and has a gap in r²SCAN+U that is about 0.3 eV narrower. The list leaves out further states, from −34 up.", "An order of the f orbitals strains the crystal by up to 0.3% and shifts atoms by up to 0.02 Å, which is averaged out in the structure that is given. Before that averaging, Cu has 6 O (4 at 1.97 to 1.99 and 2 at 2.41 to 2.44 Å).", "The electrons with a U may settle in several states, and this is the lowest that a search found in this cell. The orbitals with a U have less symmetry than the starting structure, and the atoms were free to follow. A run that starts from free atoms' orbitals, with high parallel spins, ends instead in another insulating state. That lies 3 meV per atom above the lowest state that a search of the orbitals finds, with both on a starting guess that a learned potential had relaxed and DFT hadn't.", "The crystal has moments on Cu, which has no U, and in our tests on such compounds the gap in r²SCAN+U was typically a third of HSE06's."]}}